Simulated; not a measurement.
{"formula": "Ge0.938Cu0.062Se", "space_group": "Pnma", "property": "random alloy", "of": {"alloy": "Ge1-xCuxSe", "x": 0.062}, "method": {"name": "r²SCAN+rVV10 on a special quasirandom cell of 64 atoms, at 0 K and without the entropy of mixing", "program": "The DFT code, and icet 4.0 for the arrangement", "known_error": "We have no test on such alloys, and in our tests on eight alloys of two metals, the mixing energy missed the measured or fitted one by 17 meV per atom on average, and by 48 in Cu–Au."}, "notes": ["In our tests two codes' mixing energies differed by up to 1.3 meV per atom, which here would be 0.04 eV in the interaction parameter.", "The cell holds only 2 Cu atoms, so it is a rough stand-in for a random alloy.", "The distances are means over each shared site's 3 nearest atoms.", "The formation energy is relative to diamond Ge, fcc Cu and trigonal Se."], "caution": "Some of these results are doubtful; see the notes after them.", "structure": {"cell": {"a": 10.957, "b": 3.779, "c": 4.562}, "sites": [[{"Ge": 0.938, "Cu": 0.062}, "4c", 0.1277, 0.25, 0.1231], ["Se", "4c", 0.3522, 0.25, 0.9876]], "relaxed_in": "r²SCAN+rVV10", "starting_structure": "one between the relaxed GeSe and CuSe, both begun in the structure of GeSe, which is a measured one from the Crystallography Open Database"}, "values": {"mixing_energy_meV_per_atom": 18.3, "interaction_parameter_eV_per_shared_site": 0.623, "formation_energy_eV_per_atom": -0.191, "net_spin_moment_μB_per_atom": 0.0, "density_g_per_cm3": 5.31, "volume_Å3_per_atom": 23.61, "volume_above_vegards_law_percent": 1.1, "mean_nearest_neighbour_distances_Å": {"Ge–Se": 2.55, "Cu–Se": 2.32}}, "ground_state": {"method": "r²SCAN+rVV10", "program": "dft", "energy_above_hull_meV_per_atom": 56}, "notes_on_the_results": {"notes": ["The cell has no gap in r²SCAN+rVV10, so HSE06 wasn't run.", "CuSe keeps this space group, but differs much from GeSe in its atoms' places or its cell's shape, and the mixing energy and Vegard's law are taken from that form.", "Among measured and predicted phases the hull is of GeSe (R-3m) and Cu5Ge2Se7 (C2), and lies 38 meV per atom below those end members.", "The mixing energy takes the end members on the cell's own k-points, and would be 18.2 meV per atom with them on their usual meshes. In our tests on small cells of metals, the k-points left errors of up to 4 meV per atom in the mixing energy.", "Neither end member was found to have moments, and the cell was started with parallel spins on Cu. Another cell, which was started without spin, gave a mixing energy of 18.3 meV per atom, at x = 0.0625. No other start was tried, so a lower state may exist.", "The cell ended with next to no moment.", "The structure is the supercell's average, in GeSe's symmetry, and the atoms lie up to 0.75 Å from its sites. A learned potential took the relaxation's first steps, and DFT finished it.", "The GeSe on the hull lies 29 meV per atom below a measured form, which is in space group Pnma (COD 1528768)."]}, "run_times": {"this_property": ["r²SCAN+rVV10 single point (8 atoms, 50 k-points, spin-polarised): 8 s on 4 vCPUs (AMD EPYC 9R45).", "r²SCAN+rVV10 relaxation, 2 runs (8 atoms, 9 steps): 18 s (50 k-points) and 29 s (210 k-points) on 4 vCPUs.", "r²SCAN+rVV10 single point with band energies, 2 runs (8 atoms, 60 k-points): 6 s (bands at 11 k-points) and 15 s (bands at 84 k-points) on 4 vCPUs (Intel Xeon).", "The learned potential PET-MAD, first guess at the structure, which DFT may not use (8 atoms): 19 s on 4 vCPUs (AMD EPYC).", "r²SCAN+rVV10 single point, 10 runs (8 atoms): from 11 s (240 k-points, light settings) to 24 s (630 k-points) on 4 vCPUs (AMD EPYC), summing to 2.7 min.", "r²SCAN+rVV10 single point, 4 runs: from 10 s (8 atoms, 768 k-points) to 5.7 min (64 atoms, 96 k-points) on 16 vCPUs (AMD EPYC), summing to 11 min.", "r²SCAN+rVV10 relaxation, 6 runs: from 10 s (8 atoms, 280 k-points, 5 steps) to 11 min (64 atoms, 36 k-points, spin-polarised, 7 steps) on 16 vCPUs (AMD EPYC), summing to 27 min.", "r²SCAN+rVV10 relaxation, 2 runs (8 atoms): 14 s (120 k-points, 4 steps) and 30 s (72 k-points, 13 steps) on 4 vCPUs (AMD EPYC).", "r²SCAN+rVV10 single point with band energies (8 atoms, 300 k-points, bands at 290 k-points): 10 s on 16 vCPUs (AMD EPYC).", "The learned potential PET-OMat, relaxations of the shaken end members, with the choice of their supercell (64 atoms): 83 s on 4 vCPUs (AMD EPYC).", "icet and the learned potential PET-OMat, search for a special quasirandom structure, and its relaxation to start DFT from (64 atoms): 98 s on 4 vCPUs (AMD EPYC).", "Together these used 11 vCPU-hours.", "Its runs, timed or not, include those on its pure end members."]}}